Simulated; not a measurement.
{"formula": "C16H16N4OS", "space_group": "P-1", "property": "relaxed structure and formation energy", "method": {"name": "r²SCAN+rVV10", "program": "dft", "known_error": "On molecular and organic crystals with hydrogen in our tests, none with a Hubbard U, it put 14 formation energies 0.1 eV per atom below their measured enthalpies, and made volumes 5% too small, on average. Its competing phases and elements may have used any of our builds. Put on one zero, their energies agreed within 0.13 meV per atom in nine of ten, but about one magnetic run in fifty ended in another state."}, "notes": ["The hull is built from a list of measured and predicted phases of these elements, in the same method. Most of those were relaxed by a learned potential and then loosely by DFT, which in a few left the potential's cell as it was.", "The formation energy leaves out zero-point energy, which matters with so much hydrogen, and in our tests those of compounds rich in N–H bonds lay 0.06 to 0.19 eV per atom below their measured enthalpies.", "The cohesive energy is relative to free atoms, and not to free molecules.", "An organic compound can lie far above the hull and still keep, since its bonds change only over high barriers.", "The groups are judged by their atoms' distances, and leave out bonds to metals.", "A label such as C1 counts that element's sites, in the structure's order.", "The formation energy is relative to graphite, H₂ molecules, O₂ molecules, N₂ molecules and orthorhombic S₈.", "Our list of phases has no other structure of this formula, so none was compared.", "In a crystal of molecules, the gap in r²SCAN+rVV10 was typically 35 to 45% narrower than by G₀W₀ in our tests."], "values": {"formation_energy_eV_per_atom": -0.046, "energy_above_hull_meV_per_atom": 226, "cohesive_energy_eV_per_atom": 4.94, "band_gap_eV": 2.41, "gap_is_direct": true, "least_direct_gap_eV": 2.41, "density_g_per_cm3": 1.4, "volume_Å3_per_atom": 9.76, "magnetic_order": "none", "covalent_groups_of_non_metals_per_formula_unit": {"C16H16N4OS": 1}, "dimensions_of_bonding": 0, "is_polar": false, "nearest_neighbours_Å": {"H–N": 1.01, "C–H": 1.08, "C–N": 1.29, "C–O": 1.36, "C–C": 1.38, "C–S": 1.68}, "neighbours": {"C1": "1 O at 1.36 Å and 2 C at 1.40 Å", "C2": "3 C (1 at 1.39, 1 at 1.40 and 1 at 1.51 Å)", "C3": "2 H at 1.09 Å (107° apart) and 2 C at 1.50 and 1.55 Å (C–C–C 103°)", "C4, C6, C7, C9, C11, C13 and C16": "1 H at 1.08 to 1.09 Å and 2 C at 1.38 to 1.40 Å (C–C–C 119 to 122°)", "C5": "1 H at 1.09 Å, 1 N at 1.49 Å and 2 C at 1.51 and 1.55 Å", "C8 and C15": "1 N at 1.29 to 1.34 Å and 2 C at 1.40 to 1.50 Å", "C10": "3 H at 1.09 Å and 1 O at 1.43 Å", "C12": "2 N at 1.34 and 1.36 Å (116° apart) and 1 S at 1.68 Å", "C14": "1 H at 1.08 Å, 1 N at 1.33 Å and 1 C at 1.39 Å (N–C–C 124°)", "H1, H2, H4, H5, H6, H7, H8, H9, H10, H11, H12, H13, H15 and H16": "1 C at 1.08 to 1.09 Å", "H3": "1 N at 1.01 Å, facing 1 O at 2.08 Å (N–H···O 143°)", "H14": "1 N at 1.02 Å, facing 1 S at 2.35 Å (N–H···S 165°)", "O": "2 C at 1.36 and 1.43 Å (118° apart)", "N1": "1 C at 1.29 Å and 1 N at 1.36 Å (C–N–N 109°)", "N2": "2 C at 1.36 and 1.49 Å and 1 N at 1.36 Å", "N3": "2 H at 1.01 and 1.02 Å (118° apart) and 1 C at 1.34 Å", "N4": "2 C at 1.33 and 1.34 Å (117° apart)", "S": "1 C at 1.68 Å"}, "lowest_mixture_of_other_formulas": [{"formula": "C", "share_of_atoms": 0.421}, {"formula": "(NH4)2S", "space_group": "Fm-3m", "share_of_atoms": 0.289, "formation_energy_eV_per_atom": -0.377, "structure_is_from": "OQMD"}, {"formula": "NH3·H2O", "space_group": "Pbca", "share_of_atoms": 0.184, "formation_energy_eV_per_atom": -0.675}, {"formula": "NH3", "space_group": "P2_13", "share_of_atoms": 0.105, "formation_energy_eV_per_atom": -0.365, "structure_is_from": "the Materials Project"}], "energy_above_that_mixture_meV_per_atom": 226}, "structure": {"cell": {"a": 6.243, "b": 9.764, "c": 13.041, "alpha": 107.53, "beta": 98.83, "gamma": 94.96}, "sites": [["C", "2i", 0.0054, 0.1524, 0.1554], ["C", "2i", 0.0698, 0.0486, 0.7354], ["C", "2i", 0.1018, 0.8575, 0.4162], ["C", "2i", 0.1018, 0.9464, 0.2076], ["C", "2i", 0.1007, 0.1527, 0.672], ["C", "2i", 0.1413, 0.0455, 0.1527], ["C", "2i", 0.1699, 0.8434, 0.789], ["C", "2i", 0.1856, 0.7166, 0.3704], ["C", "2i", 0.2067, 0.9428, 0.7349], ["C", "2i", 0.2162, 0.2631, 0.0563], ["C", "2i", 0.2183, 0.378, 0.4936], ["C", "2i", 0.2803, 0.3805, 0.8275], ["C", "2i", 0.3288, 0.474, 0.5937], ["C", "2i", 0.3121, 0.2572, 0.444], ["C", "2i", 0.3911, 0.6795, 0.4158], ["C", "2i", 0.4724, 0.5544, 0.3602], ["H", "2i", 0.0601, 0.8652, 0.496], ["H", "2i", 0.0624, 0.3952, 0.4535], ["H", "2i", 0.1143, 0.5555, 0.8625], ["H", "2i", 0.2101, 0.8649, 0.206], ["H", "2i", 0.2066, 0.1667, -0.0145], ["H", "2i", 0.225, 0.9503, 0.4285], ["H", "2i", 0.2122, 0.3587, 0.0301], ["H", "2i", 0.25, 0.1389, 0.6383], ["H", "2i", 0.2757, 0.7611, 0.79], ["H", "2i", 0.2766, 0.0385, 0.1093], ["H", "2i", 0.2608, 0.5693, 0.6353], ["H", "2i", 0.2305, 0.1811, 0.3655], ["H", "2i", 0.3423, 0.9378, 0.6913], ["H", "2i", 0.3552, 0.5687, 0.9548], ["H", "2i", 0.3684, 0.2759, 0.1146], ["H", "2i", 0.3796, 0.4841, 0.2821], ["O", "2i", 0.0309, 0.2565, 0.1074], ["N", "2i", 0.0583, 0.6283, 0.2841], ["N", "2i", 0.1169, 0.3062, 0.7422], ["N", "2i", 0.2552, 0.5165, 0.8811], ["N", "2i", 0.4975, 0.7732, 0.5123], ["S", "2i", 0.5028, 0.3045, 0.8591]], "relaxed_in": "r²SCAN+rVV10", "before_relaxation": {"source": "a measured one from the Crystallography Open Database", "space_group": "P-1", "cell": {"a": 6.243, "b": 9.935, "c": 13.656, "alpha": 107.76, "beta": 99.51, "gamma": 94.33}, "sites": [["C", "2i", 0.0148, 0.1577, 0.164], ["C", "2i", 0.0666, 0.045, 0.7382], ["C", "2i", 0.0938, 0.8579, 0.407], ["C", "2i", 0.1009, 0.9487, 0.2062], ["C", "2i", 0.1033, 0.1507, 0.6811], ["C", "2i", 0.143, 0.0486, 0.1569], ["C", "2i", 0.1547, 0.8351, 0.7807], ["C", "2i", 0.1837, 0.7212, 0.3637], ["C", "2i", 0.1953, 0.9356, 0.7325], ["C", "2i", 0.2161, 0.2646, 0.0655], ["C", "2i", 0.23, 0.3729, 0.4917], ["C", "2i", 0.2721, 0.3733, 0.8337], ["C", "2i", 0.3249, 0.4615, 0.5912], ["C", "2i", 0.3316, 0.2593, 0.4459], ["C", "2i", 0.3886, 0.6839, 0.4118], ["C", "2i", 0.48, 0.5668, 0.3594], ["H", "2i", 0.0466, 0.863, 0.4721], ["H", "2i", 0.0997, 0.3899, 0.4563], ["H", "2i", 0.127, 0.5389, 0.867], ["H", "2i", 0.1875, 0.8757, 0.2016], ["H", "2i", 0.191, 0.1806, 0.005], ["H", "2i", 0.2014, 0.9399, 0.4191], ["H", "2i", 0.2216, 0.3478, 0.0437], ["H", "2i", 0.2373, 0.1378, 0.6526], ["H", "2i", 0.2414, 0.7621, 0.7761], ["H", "2i", 0.256, 0.0423, 0.1197], ["H", "2i", 0.2589, 0.5389, 0.6246], ["H", "2i", 0.2659, 0.2, 0.3788], ["H", "2i", 0.3093, 0.93, 0.696], ["H", "2i", 0.333, 0.546, 0.9407], ["H", "2i", 0.3526, 0.2662, 0.1104], ["H", "2i", 0.4117, 0.5084, 0.2924], ["O", "2i", 0.0431, 0.2634, 0.121], ["N", "2i", 0.0646, 0.6346, 0.2783], ["N", "2i", 0.1138, 0.3002, 0.7495], ["N", "2i", 0.2413, 0.5049, 0.8851], ["N", "2i", 0.48, 0.7719, 0.5083], ["S", "2i", 0.4956, 0.3001, 0.8666]]}}, "measured": ["Measured at 297 K: a = 6.243 Å, b = 9.935 Å, c = 13.656 Å, α = 107.76°, β = 99.51° and γ = 94.33° (Nonthason et al., Acta Crystallographica E, 2011; COD 2232807). The relaxed volume is 5.9% smaller. In the measured cell, the relaxed fractional coordinates put every atom but H within 0.18 Å of its measured place, and every H within 0.32 Å. A measured place of H is often rough, above all where it was found with X-rays, which hardly see H and put it too near the atom that it is bonded to."], "notes_on_the_results": {"notes": ["DFT reaches this structure both by itself and after a learned potential has taken the relaxation's first steps. No distortion of lower symmetry was looked for, except any that an order of spins or orbitals brings, so the crystal may be unstable against one.", "Its volume ends 6% smaller than in the measured structure from which it began. The calculation leaves out thermal and zero-point expansion.", "The strongest bonds, judged by their lengths, form separate C₁₆H₁₆ON₄S groups, and the shortest contact between those is H–O at 2.08 Å. Between atoms other than H it is O–N at 2.95 Å.", "No moments survive from a start with parallel spins.", "The band gap is direct, at the zone-boundary point k = (0.5, −0.5, 0). The valence bands are as high at a point near k = (0, 0.17, 0), to within 0.01 eV. Here k is in the reciprocal axes of the conventional cell."]}, "run_times": {"relaxation_and_ground_state": ["The learned potential PET-MAD, first guess at the structure, which DFT may not use (76 atoms): 41 s on 4 vCPUs (Intel Xeon).", "r²SCAN+rVV10 single point, 2 runs (76 atoms, 16 k-points, spin-polarised): 25 to 43 s each on 16 vCPUs (Intel Xeon).", "r²SCAN+rVV10 relaxation, 4 runs (76 atoms): from 31 s (16 k-points, 2 steps) to 2.4 min (16 k-points, 16 steps) on 16 vCPUs (Intel Xeon), summing to 5.2 min.", "r²SCAN+rVV10 single point with band energies, 2 runs (76 atoms, 16 k-points): 40 s (bands at 89 k-points) and 47 s (bands at 67 k-points) on 16 vCPUs (Intel Xeon).", "Together these used 2.1 vCPU-hours."]}}